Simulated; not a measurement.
{"title": "Ru dissolved in Re", "series": ["Guests in Re, on the host's site", "Ru in elemental metals, on the host's site"], "method": "Plane-wave PAW DFT in our DFT code, in a neutral periodic cell of the ideal crystal, of fixed size, at 0 K, with no zero-point energy or spin–orbit coupling. The learned potential PET-OMat-S 1.0 proposed starting structures, and gives none of the values. r²SCAN relaxed them with quicker settings: a 2×2×2 k-mesh, a smearing of 0.2 eV, coarser grids, larger cores for a host's late metals, and plane waves that fade out around 390 eV. r²SCAN's energies are single points at those structures, on a 6×6×5 mesh (interpolated from a coarser one) with that cutoff at 450 eV and a search for lower electronic and magnetic states, and are extrapolated from a smearing of 0.1 eV to none. PBEsol, RPBE and optB86b-vdW gave single points on the coarse mesh, with spin only where r²SCAN has moments and with those structures stretched to each one's own lattice, and take r²SCAN's correction for the mesh.", "definitions": "A solution energy is that of putting one guest atom in the crystal, and is positive where that costs energy. The guest comes from hexagonal close-packed Ru. A removed host atom joins the host. A relaxation volume is by how much the defect would swell the crystal at a fixed shape (which the bulk modulus also assumes), from the cell's pressure. The strain energy is roughly what that swelling would take off the solution energy, and hasn't been taken off. A route's highest saddle includes the making of any vacancy, and so is its activation energy in equilibrium, along its easiest direction. Routes and sites that aren't listed aren't compared, and may be lower.", "known_errors": "These solution energies haven't been checked against measurements. In metals, solutes' activation energies by vacancies were on average 6% off the measured ones, and their differences 74%. That misses our mark for the differences. In tests, a final mesh 1.6 times as dense moved 9 solution energies by 0.03 eV on average (0.9% of their size, and 0.06 eV at most). Cells of twice the size moved 15 solution energies by 0.05 eV on average (1.4% of their size, and 0.19 eV at most). VASP in our DFT code's place moved 9 solution energies by 0.01 eV on average (0.3% of their size, and 0.03 eV at most).", "host": {"name": "Re", "structure": "hexagonal close-packed", "space_group": "P6_3/mmc (194)", "r²SCAN lattice constants, Å": [2.759, 2.759, 4.46], "r²SCAN bulk modulus, GPa": 387, "supercell": "96 sites, at least 11.04 Å from their images"}, "sites": {"on the Re site": {"solution energy, eV": {"r²SCAN": -0.23, "PBEsol": -0.21, "RPBE": -0.2, "optB86b-vdW": -0.2}, "agreement": "r²SCAN, PBEsol, RPBE and optB86b-vdW put it from -0.23 to -0.20 eV, a spread of 13% of r²SCAN's value.", "in r²SCAN": {"guest's nearest atoms' distances, Å": {"Re": [2.72, 2.72, 2.72, 2.72, 2.72, 2.73, 2.75, 2.75, 2.75, 2.75, 2.75, 2.75]}, "guest's Bader charge, e": -0.28, "guest's Bader volume, Å³": 14.0, "guest's moment, μB": 0.0, "relaxation volume, Å³": -1.3, "those distances in the perfect crystal, Å": {"Re": [2.74, 2.74, 2.74, 2.74, 2.74, 2.74, 2.76, 2.76, 2.76, 2.76, 2.76, 2.76]}, "guest's distance from the site, Å": 0.0, "largest move of a host atom, Å": 0.02, "strain energy of the fixed cell, eV": 0.0, "atoms around the guest (x y z from it, Å)": "Re 0.00 1.59 -2.21; Re -1.37 -0.80 -2.21; Re 1.37 -0.79 -2.21; Re 0.00 1.59 2.21; Re -1.37 -0.80 2.21; Re 1.37 -0.79 2.22; Re -2.75 -0.01 0.00; Re -1.37 2.38 0.00; Re -1.38 -2.38 0.00; Re 1.37 2.39 0.00; Re 2.75 -0.01 0.00; Re 1.38 -2.38 0.00"}}}, "compared": {"each route's highest saddle over the guest on its lowest site, eV": {"by vacancies": {"r²SCAN": 5.15, "PBEsol": 5.47, "RPBE": 4.89, "optB86b-vdW": 5.21}}}, "run_times": ["r²SCAN relaxation of the perfect supercell, in our DFT code (96 atoms): 49 s on 16 vCPUs (AMD EPYC).", "r²SCAN single points at the full cutoff, on the fine mesh with a search for lower electronic states, and on the coarse mesh, in our DFT code, 2 runs (96 atoms): 520 to 714 s each on 16 vCPUs (AMD EPYC).", "single points in PBEsol, RPBE, optB86b-vdW, in our DFT code, 2 runs (96 atoms): 114 to 276 s each on 8 vCPUs (AMD EPYC).", "relaxations of a reference crystal or molecule in each functional, in our DFT code, 4 runs (2 atoms): 6 to 14 s each on 8 vCPUs (AMD EPYC).", "a search for single sites' forms with the learned potential PET-OMat-S 1.0, which only proposes structures (96 atoms): 55 s on 4 vCPUs (AMD EPYC).", "r²SCAN relaxations of one site, in our DFT code (96 atoms): 151 s on 8 vCPUs (AMD EPYC)."]}